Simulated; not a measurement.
{"formula": "Rb2PtP2", "space_group": "Cmcm", "property": "electric field gradients and quadrupole couplings", "method": {"name": "r²SCAN+rVV10", "program": "dft", "known_error": "In our tests on 74 crystals, 83 quadrupole couplings of various elements lay typically 10% from the measured ones, and within 25% four times in five, though small ones can be far off."}, "notes": ["The gradients are for atoms at rest. Vzz is the tensor's principal value of largest size. A coupling is the size of eQVzz/h, for the isotope's tabulated quadrupole moment Q (Stone, IAEA, INDC(NDS)-0833, 2021). A site's number counts its element's sites in the structure's order.", "Spin–orbit coupling is left out, which can move the gradients at and beside Pt. In our tests it moved some heavy elements' by next to nothing, and Bi's in Bi₂Se₃ by over half."], "caution": "Some of these results are doubtful; see the notes after them.", "structure": {"cell": {"a": 6.459, "b": 14.325, "c": 6.082}, "sites": [["Rb", "4c", 0, 0.2105, 0.25], ["Rb", "4c", 0, 0.5814, 0.25], ["Pt", "4a", 0, 0, 0], ["P", "8g", 0.169, 0.8948, 0.25]], "relaxed_in": "r²SCAN+rVV10", "starting_structure": "a calculated one from the Materials Project"}, "values": {"sites": {"Rb1": {"Vzz_1e21_V_per_m2": -6.13, "asymmetry": 0.6, "Vzz_axis": "along b", "isotope": "87Rb", "quadrupole_coupling_size_MHz": 19.8, "highest_NQR_line_MHz": 10.5}, "Rb2": {"Vzz_1e21_V_per_m2": 4.89, "asymmetry": 0.87, "Vzz_axis": "along b", "isotope": "87Rb", "quadrupole_coupling_size_MHz": 15.8, "highest_NQR_line_MHz": 8.83}, "Pt": {"Vzz_1e21_V_per_m2": null}, "P": {"Vzz_1e21_V_per_m2": 4.26, "asymmetry": 0.48}}}, "ground_state": {"method": "r²SCAN+rVV10", "program": "dft", "energy_above_hull_meV_per_atom": 0, "magnetic_order": "none"}, "notes_on_the_results": {"notes": ["In 10²¹ V/m², Vzz comes out as +17.9 (asymmetry 0.21) at Pt. That isn't given as a value, since it's what is left of large parts that cancel, on which our codes have disagreed.", "Where the asymmetry is near 1, Vzz's sign and axis say little.", "The remaining notes are on the crystal's structure and ground state.", "At its size, the gap in r²SCAN+rVV10 is typically 20 to 40% too narrow, by our tests, and can be under half the real one."]}, "run_times": {"this_property": ["r²SCAN+rVV10 single point with electric field gradients (10 atoms, 144 k-points): 30 s on 4 vCPUs (Intel Xeon)."]}}